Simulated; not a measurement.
{"formula": "Mn23B3C3", "space_group": "R3m", "property": "Bader charges", "method": {"name": "r²SCAN, with Bader's analysis of the density", "program": "our DFT code", "known_error": "In our tests on over 100 crystals, our DFT code's and VASP's mean charges of an element differed by 0.01 e in the median, and by about 0.3 e at most, in perchlorates, where our DFT code's match a calculation with all the electrons."}, "notes": ["Sites are numbered by element in the order of the structure's list, and are given only where an element's atoms differ by 0.05 e or more.", "A range is over the atoms of one site, which the magnetic order or its distortion makes unlike.", "A Bader charge is not an oxidation state: in a salt it's usually smaller, and in an alloy it also counts how the atoms share the space.", "Our own script averages the atoms' charges, and gives any maximum of the density on a bond between two like atoms of a non-metal or metalloid to those atoms.", "Electrons between the atoms, as in an electride, count as an atom's unless the density has a maximum there.", "The remaining notes are on the crystal's structure and ground state.", "r²SCAN can give a metal moments that are too large, or that the real one lacks, and can choose the wrong order.", "r²SCAN's large moments on Mn made several metals' volumes over 5% too large in our tests."], "caution": "The crystal's structure or ground state is in some doubt; see the notes after the results.", "values": {"mean_charges_e": {"Mn": 0.35, "B": -1.13, "C": -1.52}, "charges_of_unlike_sites_e": {"Mn1": 0.35, "Mn2": 0.56, "Mn3": 0.45, "Mn4": 0.35, "Mn5": 0.27, "Mn6": {"from": 0.26, "to": 0.32}, "Mn7": {"from": 0.35, "to": 0.48}, "Mn8": {"from": 0.31, "to": 0.44}, "Mn9": 0.38, "Mn10": {"from": 0.23, "to": 0.32}}, "mean_basin_volumes_Å3": {"Mn": 11.1, "B": 9.6, "C": 9.8}}, "structure": {"cell": {"a": 7.661, "c": 18.548}, "sites": [["Mn", "3a", 0, 0, 0], ["Mn", "3a", 0, 0, 0.1348], ["Mn", "3a", 0, 0, 0.3728], ["Mn", "3a", 0, 0, 0.5063], ["Mn", "3a", 0, 0, 0.7452], ["Mn", "9b", 0.1168, 0.8832, 0.6364], ["Mn", "9b", 0.1541, 0.8459, 0.212], ["Mn", "9b", 0.1765, 0.8235, 0.9579], ["Mn", "9b", 0.2198, 0.7802, 0.53], ["Mn", "18c", 0.0048, 0.3292, 0.0866], ["B", "9b", 0.1498, 0.8502, 0.3262], ["C", "9b", 0.188, 0.812, 0.8487]], "relaxed_in": "r²SCAN", "starting_structure": "a calculated one from the Materials Project"}, "ground_state": {"method": "r²SCAN", "program": "our DFT code", "energy_above_hull_meV_per_atom": 66, "magnetic_order": "ferrimagnetic"}, "notes_on_the_results": {"notes": ["The remaining notes are on the crystal's structure and ground state.", "A non-collinear magnetic order, of which none was calculated, is likely to be lower.", "In its magnetic order, a distortion strains the crystal by up to 0.8% and shifts atoms by up to 0.09 Å, which is averaged out in the structure that is given."]}, "run_times": {"this_property": ["Our DFT code, r²SCAN single point with Bader charges (29 atoms, 400 k-points, spin-polarised): 46 min on 16 vCPUs (Intel Xeon)."]}}